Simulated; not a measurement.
{"series": "on hydroxylated monoclinic ZrO₂(-111), with 4.5 bridging OH per nm²: a precursor of Si binds at O–H and loses Cl as HCl", "what_changes": "the rest of the precursor", "about": "These values are gathered from the members' own records, and the series may have further members that aren't given here. A pair of members is compared in the methods that have both. The methods disagree on it if two put it in opposite orders, each by more than any stated margin, and it's otherwise too close to tell if one is within that margin. Signs are counted likewise. A percentage is null where the mean size is within the margin. Agreement between methods doesn't show that they're right.", "quantities": [{"quantity": "the largest rise on the whole way from the reactants to the products, any desorption included, in eV", "methods_and_checks": ["Plane-wave PAW DFT on slabs in the DFT code, with no zero-point terms. A learned potential proposed the structures, r²SCAN+rVV10 converged them, and any other method is a single point on those. This sort of step missed our check against measurements. Against 4 measured apparent activation energies, of silanes with silica's OH and of water with Al–CH₃, with zero-point terms added, r²SCAN+rVV10 was off by 0.27 eV on average (31% of their mean size), and too low in 2. On the same structures the error was 0.26 eV (30%) in HSE06-D3(BJ), 0.28 eV (33%) in rev-vdW-DF2, 0.48 eV (56%) in RPBE. Of 5 differences over 0.3 eV between those cases, r²SCAN+rVV10 had the right sign in 3, and was off by 0.45 eV (55%) on average. One reference was measured in supercritical CO₂, and one is our slope through two measured rates. No barrier of a metal precursor, or on a nitride, was checked. As a rough test of energies, one molecule's ligand exchanges in r²SCAN+rVV10 released this share of a whole cycle's measured heat, which includes the film's condensation: 72% for Al₂O₃. RPBE has no dispersion term, so can put a state that dispersion binds, as it does a large adsorbed molecule, far too high. The methods' agreement is therefore also counted without it."], "members": [{"member": "SiCl₄", "note": "Its own record lists a doubt. ", "r²SCAN+rVV10": 0.77, "HSE06-D3(BJ)": 0.97, "rev-vdW-DF2": 0.58, "RPBE": 0.13, "ωB97M-V": 0.78}, {"member": "SiH₂Cl₂", "note": "Its own record lists a doubt.", "r²SCAN+rVV10": 1.58, "HSE06-D3(BJ)": 1.61, "rev-vdW-DF2": 1.42, "RPBE": 0.84, "ωB97M-V": 1.59}], "agreement": {"margin": 0.03, "all methods but RPBE": {"on_each_member's_sign": {"agree": 2, "disagree": 0}, "on_each_pair's_order": {"agree": 1, "disagree": 0}}, "all methods": {"on_each_member's_sign": {"agree": 2, "disagree": 0}, "on_each_pair's_order": {"agree": 1, "disagree": 0}}, "HSE06-D3(BJ) against r²SCAN+rVV10": {"on_each_member's_sign": {"agree": 2, "disagree": 0}, "on_each_pair's_order": {"agree": 1, "disagree": 0}, "mean_difference": 0.115, "mean_absolute_difference_as_percent_of_the_mean_size": 9.8, "mean_absolute_difference_in_changes_between_members_as_percent_of_their_mean_size": 21.0}, "rev-vdW-DF2 against r²SCAN+rVV10": {"on_each_member's_sign": {"agree": 2, "disagree": 0}, "on_each_pair's_order": {"agree": 1, "disagree": 0}, "mean_difference": -0.175, "mean_absolute_difference_as_percent_of_the_mean_size": 14.9, "mean_absolute_difference_in_changes_between_members_as_percent_of_their_mean_size": 3.7}, "ωB97M-V against r²SCAN+rVV10": {"on_each_member's_sign": {"agree": 2, "disagree": 0}, "on_each_pair's_order": {"agree": 1, "disagree": 0}, "mean_difference": 0.01, "mean_absolute_difference_as_percent_of_the_mean_size": 0.9, "mean_absolute_difference_in_changes_between_members_as_percent_of_their_mean_size": 0.0}, "RPBE against r²SCAN+rVV10": {"on_each_member's_sign": {"agree": 2, "disagree": 0}, "on_each_pair's_order": {"agree": 1, "disagree": 0}, "mean_difference": -0.69, "mean_absolute_difference_as_percent_of_the_mean_size": 58.7, "mean_absolute_difference_in_changes_between_members_as_percent_of_their_mean_size": 12.3}}}, {"quantity": "the adsorption energy, in eV", "methods_and_checks": ["Plane-wave PAW DFT on slabs in the DFT code, with no zero-point terms. A learned potential proposed the structures, r²SCAN+rVV10 converged them, and any other method is a single point on those. This sort of step missed our check against measurements. Against 4 measured apparent activation energies, of silanes with silica's OH and of water with Al–CH₃, with zero-point terms added, r²SCAN+rVV10 was off by 0.27 eV on average (31% of their mean size), and too low in 2. On the same structures the error was 0.26 eV (30%) in HSE06-D3(BJ), 0.28 eV (33%) in rev-vdW-DF2, 0.48 eV (56%) in RPBE. Of 5 differences over 0.3 eV between those cases, r²SCAN+rVV10 had the right sign in 3, and was off by 0.45 eV (55%) on average. One reference was measured in supercritical CO₂, and one is our slope through two measured rates. No barrier of a metal precursor, or on a nitride, was checked. As a rough test of energies, one molecule's ligand exchanges in r²SCAN+rVV10 released this share of a whole cycle's measured heat, which includes the film's condensation: 72% for Al₂O₃. RPBE has no dispersion term, so can put a state that dispersion binds, as it does a large adsorbed molecule, far too high. The methods' agreement is therefore also counted without it."], "members": [{"member": "SiCl₄", "note": "Its own record lists a doubt. In its adsorbed state a bond of the surface's own has already changed. ", "r²SCAN+rVV10": -1.91, "HSE06-D3(BJ)": -2.35, "rev-vdW-DF2": -1.57, "RPBE": 0.02, "ωB97M-V": -2.02}, {"member": "SiH₂Cl₂", "note": "Its own record lists a doubt. In its adsorbed state a bond of the surface's own has already changed.", "r²SCAN+rVV10": -1.85, "HSE06-D3(BJ)": -2.18, "rev-vdW-DF2": -1.5, "RPBE": -0.32, "ωB97M-V": -1.9}], "agreement": {"margin": 0.03, "all methods but RPBE": {"on_each_member's_sign": {"agree": 2, "disagree": 0}, "on_each_pair's_order": {"agree": 1, "disagree": 0}}, "all methods": {"on_each_member's_sign": {"agree": 1, "disagree": 0, "too_close_to_tell": 1}, "on_each_pair's_order": {"agree": 0, "disagree": 1}}, "HSE06-D3(BJ) against r²SCAN+rVV10": {"on_each_member's_sign": {"agree": 2, "disagree": 0}, "on_each_pair's_order": {"agree": 1, "disagree": 0}, "mean_difference": -0.385, "mean_absolute_difference_as_percent_of_the_mean_size": 20.5, "mean_absolute_difference_in_changes_between_members_as_percent_of_their_mean_size": 183.3}, "rev-vdW-DF2 against r²SCAN+rVV10": {"on_each_member's_sign": {"agree": 2, "disagree": 0}, "on_each_pair's_order": {"agree": 1, "disagree": 0}, "mean_difference": 0.345, "mean_absolute_difference_as_percent_of_the_mean_size": 18.4, "mean_absolute_difference_in_changes_between_members_as_percent_of_their_mean_size": 16.7}, "ωB97M-V against r²SCAN+rVV10": {"on_each_member's_sign": {"agree": 2, "disagree": 0}, "on_each_pair's_order": {"agree": 1, "disagree": 0}, "mean_difference": -0.08, "mean_absolute_difference_as_percent_of_the_mean_size": 4.3, "mean_absolute_difference_in_changes_between_members_as_percent_of_their_mean_size": 100.0}, "RPBE against r²SCAN+rVV10": {"on_each_member's_sign": {"agree": 1, "disagree": 0, "too_close_to_tell": 1}, "on_each_pair's_order": {"agree": 0, "disagree": 1}, "mean_difference": 1.73, "mean_absolute_difference_as_percent_of_the_mean_size": 92.0, "mean_absolute_difference_in_changes_between_members_as_percent_of_their_mean_size": 666.7}}}, {"quantity": "the reaction energy, in eV", "methods_and_checks": ["Plane-wave PAW DFT on slabs in the DFT code, with no zero-point terms. A learned potential proposed the structures, r²SCAN+rVV10 converged them, and any other method is a single point on those. This sort of step missed our check against measurements. Against 4 measured apparent activation energies, of silanes with silica's OH and of water with Al–CH₃, with zero-point terms added, r²SCAN+rVV10 was off by 0.27 eV on average (31% of their mean size), and too low in 2. On the same structures the error was 0.26 eV (30%) in HSE06-D3(BJ), 0.28 eV (33%) in rev-vdW-DF2, 0.48 eV (56%) in RPBE. Of 5 differences over 0.3 eV between those cases, r²SCAN+rVV10 had the right sign in 3, and was off by 0.45 eV (55%) on average. One reference was measured in supercritical CO₂, and one is our slope through two measured rates. No barrier of a metal precursor, or on a nitride, was checked. As a rough test of energies, one molecule's ligand exchanges in r²SCAN+rVV10 released this share of a whole cycle's measured heat, which includes the film's condensation: 72% for Al₂O₃. RPBE has no dispersion term, so can put a state that dispersion binds, as it does a large adsorbed molecule, far too high. The methods' agreement is therefore also counted without it."], "members": [{"member": "SiCl₄", "note": "Its own record lists a doubt. In RPBE another of its products lies lower. ", "r²SCAN+rVV10": -1.37, "HSE06-D3(BJ)": -1.78, "rev-vdW-DF2": -1.15, "RPBE": -0.18, "ωB97M-V": -1.47}, {"member": "SiH₂Cl₂", "note": "Its own record lists a doubt.", "r²SCAN+rVV10": -1.02, "HSE06-D3(BJ)": -1.35, "rev-vdW-DF2": -0.8, "RPBE": -0.1, "ωB97M-V": -1.06}], "agreement": {"margin": 0.03, "all methods but RPBE": {"on_each_member's_sign": {"agree": 2, "disagree": 0}, "on_each_pair's_order": {"agree": 1, "disagree": 0}}, "all methods": {"on_each_member's_sign": {"agree": 2, "disagree": 0}, "on_each_pair's_order": {"agree": 1, "disagree": 0}}, "HSE06-D3(BJ) against r²SCAN+rVV10": {"on_each_member's_sign": {"agree": 2, "disagree": 0}, "on_each_pair's_order": {"agree": 1, "disagree": 0}, "mean_difference": -0.37, "mean_absolute_difference_as_percent_of_the_mean_size": 31.0, "mean_absolute_difference_in_changes_between_members_as_percent_of_their_mean_size": 22.9}, "rev-vdW-DF2 against r²SCAN+rVV10": {"on_each_member's_sign": {"agree": 2, "disagree": 0}, "on_each_pair's_order": {"agree": 1, "disagree": 0}, "mean_difference": 0.22, "mean_absolute_difference_as_percent_of_the_mean_size": 18.4, "mean_absolute_difference_in_changes_between_members_as_percent_of_their_mean_size": 0.0}, "ωB97M-V against r²SCAN+rVV10": {"on_each_member's_sign": {"agree": 2, "disagree": 0}, "on_each_pair's_order": {"agree": 1, "disagree": 0}, "mean_difference": -0.07, "mean_absolute_difference_as_percent_of_the_mean_size": 5.9, "mean_absolute_difference_in_changes_between_members_as_percent_of_their_mean_size": 17.1}, "RPBE against r²SCAN+rVV10": {"on_each_member's_sign": {"agree": 2, "disagree": 0}, "on_each_pair's_order": {"agree": 1, "disagree": 0}, "mean_difference": 1.06, "mean_absolute_difference_as_percent_of_the_mean_size": 88.3, "mean_absolute_difference_in_changes_between_members_as_percent_of_their_mean_size": 77.1}}}]}